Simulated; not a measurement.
{"subject": "Diffusion of one Au adatom on Co(0001) under 1.5% of biaxial compression", "series": ["Adatoms on Co(0001) under 1.5% of biaxial compression, in which the adatom changes", "Au adatoms on Co(0001), under strain, in which the biaxial strain changes"], "substrate": "The cell has Co₆₄ and one adatom, in 9.91 × 9.91 Å at 60°, and is 22.0 Å high. It was cut from the hcp crystal (a = 2.516 Å in RPBE, and r²SCAN+rVV10's c/a of 1.626), with close-packed rows along x, and its lowest 32 atoms are held. In RPBE the slab's moments of over 0.3 μB are all parallel. The clean slab was relaxed in each semilocal method, also from one random shake, which found nothing lower by over 0.02 eV. No other reconstruction was tried, whatever the real face does.", "method": {"RPBE": "Plane-wave PAW in the DFT code, with a cutoff of 420 eV (the middle of a smooth one), 3 × 3 k-points centred on Γ, Gaussian smearing of 0.15 eV extrapolated to zero, and a dipole correction. Spin is collinear, with a free moment. Each site and saddle is converged to 0.03 eV/Å on DFT's own forces, and each saddle's DFT curvature along its path is negative or nearly zero, unless a doubt says otherwise. Forces had an SCF tolerance of 1e-6 eV an atom, which is looser than the default. Each energy had the default, and the program's search for lower electronic states. In a magnetic slab that search keeps the order of the slab's moments.", "r²SCAN+rVV10": "Converged in the same way at its own lattice constant (-2.1%), with a cutoff of 510 eV. Its points began at RPBE's, and it had no search of its own for other sites or paths.", "search": "The learned potential PET-OMat-S v1.0.0, corrected to this case's 9 RPBE points, proposed the structures. From 6 unlike places it found 2 sites and traced 1 path between sites, and 4 exchanges with one surface atom, of which DFT followed the lowest if it came within about 0.6 eV of the hops. Every energy here is DFT's, but which sites a saddle joins, and the stability of each point in other directions, rest on that corrected potential. An exchange that DFT didn't follow can still end far below the adatom's lowest site.", "left_out": "The energies have no zero-point or thermal part, and no spin–orbit coupling. The cell is neutral, and the surface has no defects but those named."}, "known_errors": ["No measurement on a strained, capped, alloyed or partly covered metal was compared. Against 87 measured barriers on flat faces, mostly of metals, r²SCAN+rVV10's median error is 26% (0.08 eV), more often too high than too low, which misses our mark of 20%. Between cases that share an adatom or a substrate and differ by over 0.1 eV, it has the right order in 169 of 186 pairs, with a mean error of 47% of the mean difference. The measurements have errors too, and those of different laboratories sometimes differ severalfold. On the 67 that all three have, the median errors are 25% in r²SCAN+rVV10, 26% in PBEsol and 19% in RPBE.", "Against 26 measured adsorption energies of metal atoms, nearly all on metals, r²SCAN+rVV10's median error is 26% (0.53 eV; always guessing the measured median gives 15%), and it binds too strongly in 21. That misses our mark of 10%.", "A harder search from other starts, begun on another potential, was made for 24 random cases of this sort. It changed none of 31 barriers by over 0.03 eV, and 2 more had a value in only one of the searches. Rearranged structures are only met by chance, and it met one over 0.1 eV below the usual search's lowest in 1 of those cases. In one its lowest site was 1.6 eV (20%) higher.", "In 15 random cases on flat metals, two more layers with a finer k-mesh and more vacuum changed barriers by a mean of 0.01 eV (2% of their mean size) and at most 0.03 eV, and adsorption energies by a mean of 0.04 eV (1% or less of their mean size) and at most 0.14 eV. In 1 case the larger cell gave no barrier. In one more the two cells' lowest sites were unlike structures, 2.8 eV apart.", "In 11 random cases on flat metals, a wider cell changed barriers by a mean of 0.01 eV (3% of their mean size) and at most 0.07 eV, and adsorption energies by a mean of 0.04 eV (1% of their mean size) and at most 0.11 eV. In one more the two cells' lowest sites were unlike structures, 1.1 eV apart."], "meanings": "An adsorption energy is from the clean slab and the free atom, and is negative where the atom binds. A barrier for hopping is the highest saddle on the lowest route that was found from the adatom's lowest site to a copy of it, less that site's energy. A structure counts as rearranged, and not as a site, if an atom of the slab has left its place, or if the adatom lies over 2 Å below where it would touch the slab from above (by covalent radii).", "energies_eV": {"barrier for hopping, in the easiest direction": {"RPBE": 0.066, "r²SCAN+rVV10": 0.081}, "adsorption energy": {"RPBE": -2.557, "r²SCAN+rVV10": -3.574}}, "rates_per_second": {"about": "At 25, 100, 250 and 400 °C, for crossing one copy of that saddle from the site that its barrier counts from, by transition-state theory with no tunnelling or recrossing. Every method takes RPBE's prefactors, which treat the adatom alone, on a held slab, as a quantum harmonic oscillator. The prefactors haven't been checked against measurements, and an error of 0.1 eV in a barrier changes a rate 49-fold at 25 °C and 5.6-fold at 400 °C.", "hopping, in the easiest direction": {"prefactor": "9.3e11, 9.3e11, 9.3e11, 9.3e11 (from vibrations of 1.2, 1.2 and 3.2 THz at the site, and 1.6 and 3.3 THz across the saddle)", "RPBE": "7.1e10, 1.2e11, 2.1e11, 3.0e11", "r²SCAN+rVV10": "4.0e10, 7.5e10, 1.5e11, 2.3e11"}}, "routes_in_RPBE": {"barrier for hopping, in the easiest direction": "Routes of this height span the whole plane. On the corrected potential one of them has 2 moves, of 1.4 and 1.4 Å, and advances by (2.5, 0.0) Å."}, "sites_and_saddles_in_RPBE": {"lowest site": {"place": "an hcp hollow (above an atom of the second layer)", "nearest_neighbours_A": "3 Co at 2.59", "height_over_the_clean_slab's_outermost_atom_A": 2.17, "most_displaced_atom_of_the_slab": "Co, by 0.03 Å", "adatom's_Bader_charge_e": -0.31, "adatom's_Hirshfeld_moment_muB_along_the_top_layer's": 0.11, "change_in_the_work_function_eV": -0.26, "atoms_around_the_adatom_A": "Au 0.00 0.00 0.00; Co -1.26 -0.73 -2.15; Co 1.26 -0.73 -2.15; Co 0.00 1.46 -2.15; Co 0.00 -2.87 -2.16; Co 2.48 1.44 -2.16; Co -2.48 1.44 -2.16; Co 0.00 0.00 -4.14"}, "saddle of the hop": {"energy_over_the_lowest_site_eV": 0.066, "place": "a bridge", "nearest_neighbours_A": "2 Co at 2.54, 1 Co at 2.96, 1 Co at 3.04", "height_over_the_clean_slab's_outermost_atom_A": 2.18, "most_displaced_atom_of_the_slab": "Co, by 0.06 Å", "adatom's_Bader_charge_e": -0.31, "adatom's_Hirshfeld_moment_muB_along_the_top_layer's": 0.09, "change_in_the_work_function_eV": -0.24, "adatom's_rough_share_of_the_motion_along_the_path": 0.97, "atoms_around_the_adatom_A": "Au 0.00 0.00 0.00; Co -1.28 0.05 -2.19; Co 1.28 0.05 -2.19; Co 0.00 -2.07 -2.12; Co 0.00 2.18 -2.12; Co -2.48 -2.10 -2.18; Co 2.49 -2.10 -2.18; Co -2.48 2.21 -2.18; Co 2.49 2.21 -2.18"}, "other site 1": {"energy_over_the_lowest_site_eV": 0.023, "place": "an fcc hollow (above no atom of the second layer)", "nearest_neighbours_A": "3 Co at 2.60", "height_over_the_clean_slab's_outermost_atom_A": 2.18, "most_displaced_atom_of_the_slab": "Co, by 0.03 Å", "adatom's_Bader_charge_e": -0.31, "adatom's_Hirshfeld_moment_muB_along_the_top_layer's": 0.08, "change_in_the_work_function_eV": -0.25, "atoms_around_the_adatom_A": "Au 0.00 0.00 0.00; Co -1.25 0.72 -2.16; Co 1.26 0.72 -2.16; Co 0.01 -1.45 -2.16; Co 0.01 2.86 -2.17; Co -2.48 -1.44 -2.17; Co 2.49 -1.44 -2.18"}}, "clean_surface": {"work_function_eV": {"RPBE": 4.82, "r²SCAN+rVV10": 5.18}, "top_layer's_d_band_centre_from_the_Fermi_level_eV": {"RPBE": {"Co": -1.39}}, "largest_Hirshfeld_moment_of_an_atom_muB": {"RPBE": 1.73, "r²SCAN+rVV10": 1.85}}, "free_atom": {"moment_muB": {"RPBE": 1.0, "r²SCAN+rVV10": 1.0}}, "run_times": ["r²SCAN+rVV10 relaxation of a bulk metal in the DFT code (2 atoms): 14 s on 8 vCPUs (AMD EPYC).", "r²SCAN+rVV10 relaxation of a clean slab (64 atoms): 323 s on 16 vCPUs (AMD EPYC).", "RPBE relaxation of a bulk metal in the DFT code (2 atoms): 13 s on 8 vCPUs (AMD EPYC).", "RPBE relaxation of a clean slab, 2 runs (64 atoms): 67 to 298 s each on 16 vCPUs (Intel Xeon).", "search for sites and paths on the learned potential PET-OMat-S v1.0.0 (65 atoms): 72 s on 8 vCPUs (AMD EPYC).", "RPBE single points that steer the search in the DFT code, 3 runs (65 atoms): 126 to 219 s each on 16 vCPUs (AMD EPYC, Intel Xeon).", "search for sites and paths on the learned potential PET-OMat-S v1.0.0, corrected to the DFT points so far, 2 runs (65 atoms): 94 to 271 s each on 8 vCPUs (AMD EPYC).", "RPBE points that settle a minimum, and its search for lower states, in the DFT code, 2 runs (65 atoms): 269 to 331 s each on 16 vCPUs (Intel Xeon).", "RPBE points that settle a saddle, and its search for lower states, in the DFT code (65 atoms): 280 s on 16 vCPUs (AMD EPYC).", "RPBE single point of a clean slab, with the search for lower states, in the DFT code (64 atoms): 170 s on 16 vCPUs (AMD EPYC).", "RPBE states of a free atom in the DFT code (1 atoms): 9 s on 8 vCPUs (AMD EPYC).", "RPBE single points for the adatom's vibrations in the DFT code, 2 runs (65 atoms): 336 to 451 s each on 16 vCPUs (AMD EPYC, Intel Xeon).", "r²SCAN+rVV10 single point of a clean slab, with the search for lower states, in the DFT code (64 atoms): 349 s on 16 vCPUs (AMD EPYC).", "r²SCAN+rVV10 states of a free atom in the DFT code (1 atoms): 33 s on 8 vCPUs (AMD EPYC).", "r²SCAN+rVV10 points that settle a minimum, and its search for lower states, in the DFT code, 2 runs (65 atoms): 345 to 493 s each on 16 vCPUs (AMD EPYC).", "r²SCAN+rVV10 points that settle a saddle, and its search for lower states, in the DFT code (65 atoms): 614 s on 16 vCPUs (Intel Xeon)."]}